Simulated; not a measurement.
{"formula": "Cs3As5O9", "space_group": "P31m", "property": "band gap under pressure", "method": {"name": "r²SCAN, from cells of slightly less and more volume with the shape and atoms relaxed, at 0 K", "program": "dft", "known_error": "In our tests of r²SCAN on nine mostly stiff crystals without moments, the gap's dE/d ln V was on average 1.0 eV from the measured one and its dE/dP 7 meV per GPa, though a soft crystal's error per GPa can be many times that."}, "notes": ["The remaining notes are on the crystal's structure and ground state.", "The gap in r²SCAN is typically 20 to 30% too narrow, by our tests."], "caution": "Some of these results are doubtful; see the notes after them.", "values": {"gap_slope_with_pressure_meV_per_GPa": -33.4, "gap_slope_with_log_volume_eV": 0.55, "least_direct_gap_slope_with_log_volume_eV": 0.52, "hydrostatic_bulk_modulus_GPa": 16.6}, "structure": {"cell": {"a": 8.586, "c": 6.039}, "sites": [["Cs", "3c", 0.3703, 0, 0], ["As", "2b", "1/3", "2/3", 0.473], ["As", "3c", 0.7385, 0, 0.5046], ["O", "3c", 0.6822, 0, 0.2386], ["O", "6d", 0.1839, 0.7123, 0.629]], "relaxed_in": "r²SCAN", "starting_structure": "a measured one from the Crystallography Open Database"}, "ground_state": {"method": "r²SCAN", "program": "dft", "energy_above_hull_meV_per_atom": 0, "band_gap_eV": 3.68, "magnetic_order": "none"}, "notes_on_the_results": {"notes": ["With 2% less and more volume (steps of 0.02 in ln V), and the shape and atoms relaxed, the pressure changes by +0.36 and −0.31 GPa, which is a bulk modulus of 16.6 GPa. Each 1% of volume changes a by 0.34% and c by 0.33%.", "The r²SCAN gap changes by −12 meV when squeezed and by +10 meV when stretched, so dE/d ln V is 0.55 eV and dE/dP is −33.4 meV per GPa.", "The least direct gap changes by −11 meV when squeezed and by +10 meV when stretched, so its dE/d ln V is 0.52 eV and its dE/dP is −31.4 meV per GPa.", "A slope of under 1 eV in the volume is within the method's error, so even its sign is unsure."]}, "run_times": {"this_property": ["r²SCAN relaxation in a fixed cell, 7 runs (17 atoms, 96 k-points): from 14 s (2 steps) to 33 s (7 steps) on 16 vCPUs, summing to 2.7 min.", "r²SCAN single point with band energies, 3 runs (17 atoms, 36 k-points, bands at 23 k-points): 26 to 27 s each on 4 vCPUs (AMD EPYC), summing to 80 s.", "Together these used 49 vCPU-minutes."]}}